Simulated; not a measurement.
{"formula": "Mg3IrAg2In3", "space_group": "P-62m", "property": "electric field gradients and quadrupole couplings", "method": {"name": "r²SCAN", "program": "dft", "known_error": "These runs use's own PAW data, which differ from the ground state's."}, "notes": ["The gradients are for atoms at rest. Vzz is the tensor's principal value of largest size. A coupling is the size of eQVzz/h, for the isotope's tabulated quadrupole moment Q (Stone, IAEA, INDC(NDS)-0833, 2021).", "Spin–orbit coupling is left out, which can move the gradients at and beside Ir and In. In our tests it moved some heavy elements' by next to nothing, and Bi's in Bi₂Se₃ by over half."], "caution": "Some of these results are doubtful; see the notes after them.", "values": {"sites": {"Mg": {"Vzz_1e21_V_per_m2": 1.37, "asymmetry": 0.62, "isotope": "25Mg", "quadrupole_coupling_size_MHz": 6.58, "highest_NQR_line_MHz": 1.86}, "Ir": {"Vzz_1e21_V_per_m2": 3.09, "asymmetry": 0.0, "Vzz_axis": "along c", "isotope": "191Ir", "quadrupole_coupling_size_MHz": 61.0, "highest_NQR_line_MHz": 30.5}, "Ag": {"Vzz_1e21_V_per_m2": 1.17, "asymmetry": 0.0}, "In": {"Vzz_1e21_V_per_m2": 8.2, "asymmetry": 0.9, "isotope": "115In", "quadrupole_coupling_size_MHz": 153, "highest_NQR_line_MHz": 23.8}}}, "structure": {"cell": {"a": 7.889, "c": 3.231}, "sites": [["Mg", "3f", 0.2685, 0, 0], ["Ir", "1b", 0, 0, 0.5], ["Ag", "2c", "1/3", "2/3", 0], ["In", "3g", 0.6352, 0, 0.5]], "relaxed_in": "r²SCAN", "starting_structure": "a calculated one from the Alexandria database"}, "ground_state": {"method": "r²SCAN", "program": "dft", "energy_above_hull_meV_per_atom": 34, "magnetic_order": "none"}, "notes_on_the_results": {"notes": ["By Löwdin's projections in the DFT code, Ir's d orbitals hold 8.56 electrons, and dxy + dx²−y² − (dxz + dyz)/2 − dz² is +0.03, with z along the axis of Vzz. These counts move charge from anions to cations, so they compare only between sites with like neighbours, and to about 0.03 electron. A positive imbalance makes Vzz more positive, but uneven p orbitals, which aren't counted, often outweigh it.", "The gradient at Ir is less sure than the known error says.", "At Mg, Ag and In, a coarser mesh of k-points may change the gradient by up to a quarter, or by 0.04 × 10²¹ V/m² where it is small.", "Where the asymmetry is near 1, Vzz's sign and axis say little."]}, "run_times": {"this_property": ["r²SCAN single point with electric field gradients (9 atoms, 3,025 k-points): 2.1 min on 4 vCPUs (Intel Xeon).", "r²SCAN single point with electric field gradients on a coarser k-mesh as a check (9 atoms, 1,280 k-points): 72 s on 4 vCPUs (Intel Xeon).", "r²SCAN single point (9 atoms, 735 k-points): 55 s on 4 vCPUs (AMD EPYC).", "Together these used 17 vCPU-minutes."]}}